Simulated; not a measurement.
{"formula": "CoIrPt6", "space_group": "I4/mmm", "property": "relaxed structure and formation energy", "method": {"name": "r²SCAN", "program": "our DFT code", "known_error": "On magnetic metals in our tests, it missed measured formation enthalpies by 0.08 eV per atom and volumes by 2% on average. Its competing phases and elements may have used any of our builds. Put on one zero, their energies agreed within 0.13 meV per atom in nine of ten, but about one magnetic run in fifty ended in another state."}, "notes": ["A learned potential took the relaxation's first steps, and DFT finished it. No distortion of lower symmetry was looked for, except any that an order of spins or orbitals brings, so the crystal may be unstable against one.", "The values with spin–orbit coupling rest on a further run, with no atom moved and the spins started along c. All the others leave it out. In our tests on six compounds, our DFT code and VASP differed by 0.01 eV per atom on average in the coupling's effect on the formation energy.", "The hull is built from a list of measured and predicted phases of these elements, in the same method. Most of those were relaxed by a learned potential and then loosely by DFT, which in a few left the potential's cell as it was.", "In our tests the cohesive energies of 22 transition metals missed by 0.4 eV per atom on average, and a compound carries its elements' errors in proportion.", "The states at the Fermi level are averaged over about 0.1 eV.", "A label such as Pt1 counts that element's sites, in the structure's order.", "The formation energy is relative to ferromagnetic fcc Co (lower in r²SCAN than its usual form), fcc Ir and fcc Pt.", "Our list of phases has no other structure of this formula, so none was compared.", "r²SCAN puts the magnetic metals Cr, Fe and Co too low in energy beside many of their compounds, so one that has been made can seem unstable, most of all where that element is among its competing phases. In our tests, the formation energies of CoSb, Co₂P, Zr₂Co, HfCo₂, FeGe, FeSi and Cr₃Si lay about 0.1 to 0.2 eV per atom above measured ones, but those of Pt's alloys with Cr or Fe (CrPt₃, FePt, FePt₃ and Fe₃Pt) lay about as far below.", "r²SCAN can give a metal moments that are too large, or that the real one lacks, and can choose the wrong order."], "structure": {"cell": {"a": 3.867, "c": 15.747}, "sites": [["Co", "2a", 0, 0, 0], ["Ir", "2b", 0, 0, 0.5], ["Pt", "4e", 0, 0, 0.2529], ["Pt", "8g", 0, 0.5, 0.1185]], "relaxed_in": "r²SCAN", "before_relaxation": {"source": "a calculated one from the Alexandria database", "space_group": "I4/mmm", "cell": {"a": 3.898, "c": 15.838}, "sites": [["Co", "2a", 0, 0, 0], ["Ir", "2b", 0, 0, 0.5], ["Pt", "4e", 0, 0, 0.2522], ["Pt", "8g", 0, 0.5, 0.1182]]}}, "values": {"formation_energy_eV_per_atom": -0.055, "energy_above_hull_meV_per_atom": 25, "cohesive_energy_eV_per_atom": 5.8, "band_gap_eV": 0.0, "states_at_fermi_level_per_eV_per_atom": 0.74, "unenhanced_sommerfeld_coefficient_mJ_per_K2_per_mol_of_atoms": 1.73, "density_g_per_cm3": 20.05, "volume_Å3_per_atom": 14.72, "magnetic_order": "antiferromagnetic", "kind_of_order_is_decided_in_this_method": true, "net_moment_μB_per_formula_unit": 0.0, "formation_energy_with_spin_orbit_eV_per_atom": -0.041, "band_gap_with_spin_orbit_eV": 0.0, "states_at_fermi_level_with_spin_orbit_per_eV_per_atom": 0.81, "dimensions_of_bonding": 3, "is_polar": false, "nearest_neighbours_Å": {"Co–Pt": 2.69, "Ir–Pt": 2.69, "Pt–Pt": 2.73}, "neighbours": {"Co": "8 Pt at 2.69 Å and 4 Ir at 2.73 Å [cuboctahedron]", "Ir": "8 Pt at 2.69 Å and 4 Co at 2.73 Å [cuboctahedron]", "Pt1": "12 Pt (4 at 2.74, 4 at 2.80 and 4 at 2.87 Å) [cuboctahedron]", "Pt2": "2 Co at 2.69 Å, 2 Ir at 2.69 Å and 8 Pt (4 at 2.73, 2 at 2.80 and 2 at 2.87 Å) [cuboctahedron]"}, "shortest_distances_of_other_pairs_Å": {"Co–Co": 3.87, "Ir–Ir": 3.87}, "lowest_mixture_of_other_formulas": [{"formula": "CoPt8", "space_group": "I4/mmm", "share_of_atoms": 0.625, "formation_energy_eV_per_atom": -0.078, "structure_is_from": "OQMD"}, {"formula": "Co2Pt7", "space_group": "Fmmm", "share_of_atoms": 0.25, "formation_energy_eV_per_atom": -0.123, "structure_is_by_analogy": true}, {"formula": "Ir", "share_of_atoms": 0.125}], "energy_above_that_mixture_meV_per_atom": 25}, "run_times": {"relaxation_and_ground_state": ["The learned potential PET-OMat, first guess at the structure, which DFT may not use (8 atoms): 7 s on 4 vCPUs (AMD EPYC).", "Our DFT code, r²SCAN single point, 9 runs: from 7 s (8 atoms, 400 k-points, light settings) to 40 s (8 atoms, 800 k-points, spin-polarised) on 4 vCPUs (AMD EPYC), summing to 2.9 min.", "Our DFT code, r²SCAN single point, 4 runs (spin-polarised): from 15 s (16 atoms, 200 k-points, light settings) to 80 s (32 atoms, 144 k-points, light settings) on 16 vCPUs (AMD EPYC), summing to 2.4 min.", "Our DFT code, r²SCAN relaxation, 2 runs (spin-polarised): 12 s (8 atoms, 400 k-points, 5 steps) and 35 s (16 atoms, 392 k-points, 4 steps) on 16 vCPUs (AMD EPYC).", "Our DFT code, r²SCAN single point with band energies (16 atoms, 392 k-points, bands at 111 k-points, spin-polarised): 41 s on 16 vCPUs (AMD EPYC).", "Our DFT code, r²SCAN single point with density of states (16 atoms, 98 k-points, 784-point k-mesh for the density of states, spin-polarised): 23 s on 16 vCPUs (AMD EPYC).", "Our DFT code, r²SCAN+SOC single point with density of states (16 atoms, 98 k-points, 784-point k-mesh for the density of states): 79 s on 16 vCPUs (AMD EPYC).", "Together these used 1.7 vCPU-hours."]}}